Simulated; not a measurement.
{"formula": "K2SrBr4", "space_group": "Pbam", "property": "spin–orbit splittings at the band edges", "method": {"name": "r²SCAN with spin–orbit coupling", "program": "dft", "known_error": "In our tests on 11 semiconductors with no atom heavier than tellurium, r²SCAN's split-off energies were typically 5% under the measured ones (in Carrier and Wei, arXiv:cond-mat/0403409), while its gaps are usually too narrow, and its spin splittings have had only one test against measurement (Sakano et al., arXiv:1205.3005)."}, "notes": ["The bands, and so the gap, were made self-consistent with spin–orbit coupling, with no atom moved.", "The crystal has an inversion, which with time reversal keeps every level twofold, so no band's spins are split.", "The remaining notes are on the crystal's structure and ground state.", "The gap of a halide in r²SCAN+rVV10 is typically 25 to 35% too narrow, by our tests."], "values": {"r²SCAN_gap_without_the_coupling_eV": 5.06, "r²SCAN_gap_with_the_coupling_eV": 4.94, "valence_top_at": "Γ", "conduction_bottom_at": "Γ", "valence_spin_splitting_meV": 0, "valence_spin_splitting_coefficient_α_eV_Å": 0, "conduction_spin_splitting_meV": 0, "conduction_spin_splitting_coefficient_α_eV_Å": 0}, "structure": {"cell": {"a": 8.11, "b": 13.243, "c": 4.63}, "sites": [["K", "4g", 0.0842, 0.3165, 0], ["Sr", "2b", 0, 0, 0.5], ["Br", "4g", 0.2369, 0.0481, 0], ["Br", "4h", 0.1376, 0.7901, 0.5]], "relaxed_in": "r²SCAN+rVV10", "starting_structure": "a guess, made by putting other elements into another crystal's structure, and relaxing or resizing it with learned potentials"}, "ground_state": {"method": "r²SCAN+rVV10", "program": "dft", "energy_above_hull_meV_per_atom": 12, "magnetic_order": "none"}, "notes_on_the_results": {"notes": ["Without the coupling, neither edge is a threefold level that lies clear of the other bands, so no split-off energy is given."]}, "run_times": {"this_property": ["r²SCAN single point, 2 runs (14 atoms): 15 s (24 k-points) and 30 s (96 k-points) on 4 vCPUs (Intel Xeon).", "r²SCAN single point with band energies (14 atoms, 24 k-points, bands at 44 k-points): 12 s on 16 vCPUs (Intel Xeon).", "r²SCAN single point with band energies (14 atoms, 24 k-points, bands at 4 k-points): 14 s on 4 vCPUs (Intel Xeon).", "r²SCAN+SOC single point with band energies (14 atoms, 24 k-points, with a search for the band edges over many further k-points): 8 s on 16 vCPUs (AMD EPYC).", "Together these used 9.3 vCPU-minutes."]}}